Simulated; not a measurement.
{"formula": "Bi2AlS4Cl", "space_group": "C2/m", "property": "relaxed structure and formation energy", "method": {"name": "r²SCAN+rVV10", "program": "dft", "known_error": "On layered crystals in our tests, it missed measured formation enthalpies by 0.08 eV per atom and volumes by 1.9% on average. Its competing phases and elements may have used any of our builds. Put on one zero, their energies agreed within 0.13 meV per atom in nine of ten, but about one magnetic run in fifty ended in another state."}, "notes": ["A learned potential took the relaxation's first steps, and DFT finished it. No distortion of lower symmetry was looked for, except any that an order of spins or orbitals brings, so the crystal may be unstable against one.", "The values with spin–orbit coupling rest on a further run, with no atom moved. All the others leave it out. In our tests on four compounds of Pb, formation energies lay 0.12 eV per atom below measured enthalpies on average without the coupling, and 0.03 below with it.", "The hull is built from a list of measured and predicted phases of these elements, in the same method. Most of those were relaxed by a learned potential and then loosely by DFT, which in a few left the potential's cell as it was.", "Without spin–orbit coupling, which lowers free atoms of Tl, Pb, Bi and Po, the cohesive energy is too high.", "A label such as S1 counts that element's sites, in the structure's order.", "Our list of phases has no other structure of this formula, so none was compared.", "Without spin–orbit coupling, the gap in r²SCAN+rVV10 of a compound of Pb, Bi or Po can be far wider than the real one, as it is in PbTe and Bi₂Te₃.", "With spin–orbit coupling a gap in r²SCAN+rVV10 is usually too narrow, so it needn't be nearer the real one than the gap without."], "values": {"formation_energy_eV_per_atom": -0.844, "energy_above_hull_meV_per_atom": 11, "cohesive_energy_eV_per_atom": 3.65, "band_gap_eV": 2.12, "gap_is_direct": false, "least_direct_gap_eV": 2.17, "density_g_per_cm3": 5.66, "volume_Å3_per_atom": 22.31, "magnetic_order": "none", "formation_energy_with_spin_orbit_eV_per_atom": -0.766, "band_gap_with_spin_orbit_eV": 1.76, "least_direct_gap_with_spin_orbit_eV": 1.87, "dimensions_of_bonding": 2, "is_polar": false, "nearest_neighbours_Å": {"Al–S": 2.39, "Bi–S": 2.65, "Bi–Cl": 3.05}, "neighbours": {"Bi": "5 S (2 at 2.65, 1 at 2.66 and 2 at 3.14 Å) and 2 Cl at 3.05 Å [1 more S at 3.71 Å]", "Al": "6 S (2 at 2.39 and 4 at 2.50 Å) [AlS₆ octahedron, angles 82 to 98°]", "S1": "1 Al at 2.39 Å and 2 Bi at 2.65 Å", "S2": "2 Al at 2.50 Å and 3 Bi (1 at 2.66 and 2 at 3.14 Å)", "Cl": "4 Bi at 3.05 Å"}, "shortest_distances_of_other_pairs_Å": {"Bi–Al": 3.74, "Bi–Bi": 3.77, "Al–Al": 3.77}, "lowest_mixture_of_other_formulas": [{"formula": "Bi2S3", "space_group": "Pnma", "share_of_atoms": 0.625, "formation_energy_eV_per_atom": -0.454, "structure_is_from": "the Materials Project"}, {"formula": "Al2S3", "space_group": "I4_1/amd", "share_of_atoms": 0.208, "formation_energy_eV_per_atom": -1.26, "structure_is_from": "the Materials Project"}, {"formula": "AlCl3", "space_group": "C2/m", "share_of_atoms": 0.167, "formation_energy_eV_per_atom": -1.856, "structure_is_from": "the Materials Project"}], "energy_above_that_mixture_meV_per_atom": 11}, "structure": {"cell": {"a": 12.04, "b": 3.769, "c": 8.849, "beta": 117.28}, "sites": [["Bi", "4i", 0.2042, 0, 0.7397], ["Al", "2a", 0, 0, 0], ["S", "4i", 0.153, 0, 0.2928], ["S", "4i", 0.3883, 0, 0.0568], ["Cl", "2d", 0, 0.5, 0.5]], "relaxed_in": "r²SCAN+rVV10", "before_relaxation": {"source": "a calculated one, made by putting other elements into a structure from the Materials Project or the Crystallography Open Database and relaxing it with the learned potential PET-OMat", "space_group": "C2/m", "cell": {"a": 12.279, "b": 3.788, "c": 9.696, "beta": 120.37}, "sites": [["Bi", "4i", 0.1973, 0, 0.7585], ["Al", "2a", 0, 0, 0], ["S", "4i", 0.1629, 0, 0.2732], ["S", "4i", 0.3938, 0, 0.0591], ["Cl", "2d", 0, 0.5, 0.5]]}}, "notes_on_the_results": {"notes": ["Through its 5 S and 2 Cl, Bi shares faces with 2 Bi, edges with 3 Bi and 3 Al, and corners with 2 Bi and 2 Al. Through its 6 S, Al shares edges with 6 Bi and 2 Al, and corners with 4 Bi.", "The strongest bonds, judged by their lengths, form layers, and the shortest contact between those is Bi–S at 3.14 Å.", "The formation energy is relative to rhombohedral Bi, fcc Al, orthorhombic S₈ and Cl₂ molecules.", "No moments survive from a start with parallel spins.", "The band gap is indirect, from Γ to a point near k = (0.34, 0, −0.38). At their nearest, the two edges' k-points lie 0.28 Å⁻¹ apart. The least direct gap lies at a point near k = (0.37, 0, −0.37). Here k is in the reciprocal axes of the conventional cell."]}, "run_times": {"relaxation_and_ground_state": ["r²SCAN+rVV10 single point, 2 runs (8 atoms): 10 s (36 k-points) and 11 s (54 k-points, spin-polarised) on 4 vCPUs (Intel Xeon).", "r²SCAN+rVV10 relaxation (8 atoms, 54 k-points, 10 steps): 19 s on 4 vCPUs (Intel Xeon).", "r²SCAN+rVV10 relaxation (8 atoms, 240 k-points, 3 steps): 7 s on 16 vCPUs (Intel Xeon).", "r²SCAN+rVV10 single point with band energies (8 atoms, 54 k-points, bands at 106 k-points): 8 s on 16 vCPUs (Intel Xeon).", "r²SCAN+rVV10 single point with band energies, 2 runs (8 atoms, 54 k-points): 11 s (bands at 22 k-points) and 13 s (bands at 42 k-points) on 4 vCPUs (Intel Xeon).", "r²SCAN+rVV10+SOC single point with band energies, 2 runs (8 atoms, 36 k-points): 8 s (bands at 12 k-points) and 11 s (with a search for the band edges over many further k-points) on 16 vCPUs (Intel Xeon).", "Together these used 13 vCPU-minutes."]}}